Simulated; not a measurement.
{"material": "amorphous InGaZnO₄", "defect": "In vacancy", "method": "These results are calculated by density functional theory, in the hybrid HSE06 unless a key names another functional. The film is modelled by 6 periodic cells, with no surface, which were chosen from 8 for a low energy and a wide gap. First the learned potential PET-MAD-S 1.6 quenched them from the melt at about 60 K/ps, with springs to keep hot anions from pairing. r²SCAN then aged each by keeping whichever of over 100 local disturbances lowered it, and r²SCAN+rVV10 relaxed it to zero stress. Plain r²SCAN then relaxed its atoms once more. Each site is a random In atom of a cell. The film only relaxes about the defect, and isn't melted or annealed with it. The search can move the defect by a bond or more, and to another place at each charge. Our plane-wave PAW DFT code relaxed each charge at fixed volume and spin, first in r²SCAN (500 eV) from distorted starts and from the neighbouring charges' structures, and then in HSE06 (450 eV) from the best of those, at the k-point (¼, ¼, ¼), with Γ too for the band edges. Spin–orbit coupling and zero-point motion are left out. Charged cells have Kumagai and Oba's correction, and vertical levels that of Gake et al., both in our own code, with the film's dielectric constants from perturbation theory in r²SCAN, at Γ in one to three of its cells.", "known_error": "In our tests, mostly on vacancies, H and main-group guests in oxides and nitrides, a site's thermodynamic level in HSE06 moved by 0.05 eV in VASP at the same structures (root mean square), by 0.2 in a cell four times as large, and by 0.2 with 60% more starts, which moved a mean of six sites by 0.1. Most hardly moved, and a few by 1 eV or more. Those starts moved HSE06's vertical levels by 0.4 eV, and formation energies in both HSE06 and r²SCAN by 0.2, apart from two sites in Si₃N₄. Where we compared them, HSE06's gaps of such cells lay from about 1.5 eV under measured ones (SiO₂ and AlN) to about 1 over (Nb₂O₅), so whether a level near an edge is in a real film's gap isn't settled.", "check_against_measurements": "In HSE06, eleven vertical levels in amorphous oxides were 0.9 eV from measured absorption, photoemission and detrapping energies (root mean square), which misses our bar of 0.6, though an absorption also has the attraction that these leave out. The error in a change was 1.2 eV, against 2.1 for predicting none. HSE06's thermodynamic levels in two silicate glasses failed against redox potentials in melts: under 80% of pairs were in order, and changes were worse than predicting none. A melt compensates each charge and these cells don't, and the errors follow the defect's charge, by about 1 eV for each unit.", "definitions": "A level is the Fermi level at which two relaxed charges are equal in energy, whatever barrier lies between them. A vertical level keeps the atoms of its first charge, and has no attraction between electron and hole. Each method's edges are its own highest filled and lowest empty levels of the same cell with nothing added. They can be tail states, and they and the film's own traps can lie on the miscoordinated atoms that a fast quench leaves. U is the level at which a charge gains an electron less that at which it loses one. It is given only at sites where every carrier is on or beside the defect, so its mean needn't be the difference of the mean levels. A carrier counts as spread if under about half of it lies in a sphere of 15 atoms' volume. So small a cell can't hold a shallow, hydrogen-like state. A state with no unpaired electron is spin-restricted. Each method has its own state of each charge, which is the lowest that it found, except that one with a spread carrier has to be 0.7 eV lower to count, and one with a carrier trapped elsewhere 0.5 eV. Charges that weren't tried can be lower, as the film itself can trap further carriers. A bond is any contact within 0.45 Å of the covalent radii's sum that no third atom bridges at over 80°. Formation energies have the Fermi level at the method's own valence edge, and exchange atoms with tetragonal In. They leave out what the glass itself gained, where undoing the defect shows a gain. An atom's spin or share is that in its Voronoi cell.", "charges_tried": ["−1", "−2", "−3"], "site": "4 of 6", "place_angstrom": [8.59, 1.51, 8.51], "bonds_of_the_In_that_was_there_in_r2scan": "O at 2.07, O at 2.11, O at 2.11, O at 2.12, O at 2.23 Å", "the_host_cells_atoms_by_number_of_bonds_in_r2scan": {"Ga": {"4": 9, "5": 5, "6": 1}, "In": {"5": 5, "6": 10}, "O": {"3": 24, "4": 36}, "Zn": {"4": 11, "5": 4}}, "structure_before_relaxing_made_from_the_r2scan_host": {"lattice_angstrom": [[10.903, -0.011, -0.027], [-0.012, 10.698, -0.102], [-0.027, -0.1, 10.955]], "positions_angstrom": {"Ga1": [5.69, 5.49, 4.15], "Ga2": [9.83, 1.01, 4.79], "Ga3": [9.52, 4.23, 11.1], "Ga4": [4.11, -0.54, 3.29], "Ga5": [3.78, 9.61, 0.17], "Ga6": [2.34, 6.7, 9.95], "Ga7": [9.78, 8.36, 5.24], "Ga8": [8.16, 7.44, -0.08], "Ga9": [10.02, 4.22, 5.88], "Ga10": [1.46, 1.82, 6.13], "Ga11": [1.55, 4.39, 7.52], "Ga12": [-0.01, 6.71, 0.47], "Ga13": [7.14, 2.9, 5.71], "Ga14": [5.01, 8.21, 5.47], "Ga15": [5.27, 1.11, 8.09], "In16": [2.72, 9.09, 8.07], "In17": [6.26, 4.55, 12.26], "In18": [7.21, 10.22, 10.59], "In19": [3.75, 6.66, 1.92], "In20": [1.58, 0.93, 1.96], "In21": [7.14, 10.53, 5.3], "In22": [9.68, 1.56, 0.81], "In23": [7.26, 4.57, 8.95], "In24": [11.16, 9.44, 10.3], "In25": [0.88, 8.36, 2.6], "In26": [9.12, 5.59, 3.28], "In27": [4.13, 5.8, 7.1], "In28": [4.2, 4.17, -1.23], "In29": [3.87, 2.98, 3.33], "O30": [9.85, 7.59, 10.16], "O31": [3.21, 2.49, 10.66], "O32": [10.76, 5.06, 7.33], "O33": [8.02, 0.63, 1.49], "O34": [9.54, 3.87, 1.92], "O35": [7.96, 1.67, 4.49], "O36": [6.08, 3.6, 10.45], "O37": [9.01, 0.54, 6.68], "O38": [3.69, 0.23, 8.37], "O39": [5.23, 7.38, 3.78], "O40": [9.3, 10.7, 9.89], "O41": [10.69, 9.85, 1.39], "O42": [1.63, 2.57, 7.81], "O43": [3.7, 7.79, 6.78], "O44": [4.45, 4.93, 2.85], "O45": [3.91, 9.66, 4.97], "O46": [2.21, 10.51, 0.02], "O47": [7.72, 8.63, 1.25], "O48": [5.56, 3.63, 4.93], "O49": [2.52, 4.99, 6.0], "O50": [9.61, 8.48, 7.1], "O51": [2.04, 9.99, 3.12], "O52": [8.32, 4.37, 5.25], "O53": [5.74, 2.71, 2.07], "O54": [2.07, 6.73, 3.03], "O55": [0.3, 5.04, -0.19], "O56": [-0.04, 4.95, 4.36], "O57": [3.71, 8.11, 9.82], "O58": [3.05, 5.4, 11.16], "O59": [10.59, 1.43, 3.07], "O60": [8.25, 6.23, 7.98], "O61": [0.65, 8.06, 4.85], "O62": [8.11, 5.48, 10.88], "O63": [6.79, 0.59, 8.94], "O64": [1.24, 7.59, 8.7], "O65": [5.65, 6.68, 0.85], "O66": [0.68, 2.01, 0.3], "O67": [3.73, 1.06, 2.41], "O68": [1.96, 3.17, 2.44], "O69": [5.79, 6.15, 5.9], "O70": [6.55, 8.85, 6.33], "O71": [7.79, 3.18, 7.49], "O72": [5.41, 5.67, 8.77], "O73": [10.7, 2.55, 5.58], "O74": [2.7, 5.26, 8.66], "O75": [1.02, 10.36, 8.58], "O76": [4.71, 2.93, 8.02], "O77": [8.9, 2.84, 10.13], "O78": [7.13, 5.43, 2.98], "O79": [0.73, 0.15, 5.84], "O80": [7.06, 8.27, 9.62], "O81": [9.15, 9.87, 4.26], "O82": [2.93, 2.13, 5.09], "O83": [6.08, 10.27, 3.39], "O84": [8.66, 7.05, 4.75], "O85": [10.09, 7.01, 2.05], "O86": [5.94, 1.32, 6.31], "O87": [4.17, 8.82, 1.79], "O88": [1.47, 7.77, 0.44], "O89": [5.23, 10.69, 0.02], "Zn90": [7.69, 8.19, 7.76], "Zn91": [10.29, 6.86, 8.16], "Zn92": [1.55, 6.1, 4.72], "Zn93": [0.2, 3.35, 3.21], "Zn94": [1.78, 3.77, 0.58], "Zn95": [10.51, 10.23, 7.29], "Zn96": [5.43, 7.18, 9.97], "Zn97": [4.33, 2.7, 6.2], "Zn98": [8.96, 9.74, 2.29], "Zn99": [1.98, 9.57, 5.04], "Zn100": [7.74, 6.07, 6.13], "Zn101": [6.83, 1.35, 2.84], "Zn102": [2.18, 1.23, 9.48], "Zn103": [4.72, 1.74, 0.7], "Zn104": [6.16, 8.3, 2.34]}}, "gap_in_hse06_ev": 2.78, "gap_in_r2scan_ev": 1.63, "levels": [{"charges": "−1/−2", "above_valence_edge_in_hse06_ev": 2.27, "below_conduction_edge_in_hse06_ev": 0.52, "above_valence_edge_in_r2scan_ev": 1.08}, {"charges": "−2/−3", "above_valence_edge_in_hse06_ev": 1.66, "below_conduction_edge_in_hse06_ev": 1.13, "above_valence_edge_in_r2scan_ev": 0.96}, {"charges": "−1/−3", "above_valence_edge_in_hse06_ev": 1.96, "below_conduction_edge_in_hse06_ev": 0.82, "above_valence_edge_in_r2scan_ev": 1.02}], "vertical_levels": [{"from_charge": "−2", "to_charge": "−3", "above_valence_edge_in_hse06_ev": 2.99, "below_conduction_edge_in_hse06_ev": -0.2, "notes_on_hse06": ["Here it lies within the conduction band."]}, {"from_charge": "−3", "to_charge": "−2", "above_valence_edge_in_hse06_ev": 0.7, "below_conduction_edge_in_hse06_ev": 2.08}], "u_by_charge_in_hse06_ev": {"−2": -0.61}, "states_in_hse06": [{"charge": "−1", "unpaired_electrons": 0, "carriers": "on or beside the defect", "lowest_of_the_charges_tried_at_fermi_levels": "below 1.96 eV", "formation_energy_in_r2scan_ev": 6.87, "correction_included_in_hse06_ev": 0.41, "new_bonds_between_anions": ["O71–O76 at 1.46 Å"], "other_minima": [{"uncorrected_energy_over_this_in_hse06_ev": 1.06, "unpaired_electrons": 0}, {"uncorrected_energy_over_this_in_hse06_ev": 1.33, "unpaired_electrons": 2}], "unpaired_electrons_tried_in_either_method": [0, 2], "starts": {"HSE06": 3, "r²SCAN": 26}, "largest_force_ev_per_angstrom": 0.042, "relaxed_positions_of_atoms_that_moved_over_0.15_angstrom": {"Ga2": [9.95, 0.89, 4.91], "Ga3": [9.48, 4.22, 11.28], "Ga13": [6.99, 2.77, 5.59], "Ga15": [5.48, 0.68, 7.9], "In20": [1.42, 0.87, 1.93], "In21": [7.23, 10.49, 5.03], "In22": [9.63, 1.45, -0.18], "In23": [7.36, 4.43, 9.12], "In24": [11.29, 9.27, 10.24], "O30": [9.91, 7.45, 10.21], "O33": [8.17, 0.74, 1.15], "O34": [9.51, 3.96, 2.09], "O35": [7.9, 1.71, 4.33], "O37": [8.93, 0.42, 6.41], "O38": [3.74, 0.23, 8.2], "O40": [9.41, 10.29, 9.63], "O41": [10.82, 9.83, 1.31], "O42": [1.91, 2.64, 7.76], "O48": [5.41, 3.59, 4.93], "O52": [8.2, 4.15, 5.88], "O55": [0.3, 4.97, -0.05], "O59": [10.7, 1.34, 3.27], "O60": [8.3, 5.98, 8.18], "O62": [8.09, 5.49, 11.13], "O63": [6.93, -0.04, 8.62], "O70": [6.56, 8.88, 6.14], "O71": [6.47, 3.21, 7.6], "O73": [10.71, 2.52, 5.76], "O76": [5.16, 2.72, 8.01], "O77": [8.89, 3.11, 9.97], "O78": [7.15, 5.27, 3.18], "O81": [9.16, 9.72, 4.1], "O83": [6.11, 10.29, 3.17], "O84": [8.74, 6.88, 4.98], "O86": [5.89, 1.15, 6.12], "O89": [5.26, 10.77, -0.12], "Zn90": [7.62, 8.91, 7.78], "Zn91": [10.13, 6.82, 8.21], "Zn95": [10.15, 10.42, 7.61], "Zn97": [4.32, 2.48, 6.19], "Zn98": [9.07, 9.92, 2.12], "Zn100": [7.65, 6.07, 6.38], "Zn101": [6.99, 1.4, 2.61]}}, {"charge": "−2", "unpaired_electrons": 1, "carriers": "on or beside the defect", "formation_energy_in_r2scan_ev": 7.95, "correction_included_in_hse06_ev": 0.84, "In_atoms_that_moved_over_1.2_angstrom_and_may_have_moved_the_defect": 1, "atoms_with_most_spin": [{"atom": "O60", "spin": 0.77, "from_where_the_vacancy_was_made_angstrom": 4.9, "bonds": "Zn at 1.93, Zn at 2.02, Zn at 2.15 Å"}, {"atom": "O50", "spin": 0.18, "from_where_the_vacancy_was_made_angstrom": 4.1, "bonds": "Ga at 1.95, Zn at 1.99, Zn at 2.00, Zn at 2.12 Å"}], "other_minima": [{"uncorrected_energy_over_this_in_hse06_ev": 0.29, "unpaired_electrons": 1}], "unpaired_electrons_tried_in_either_method": [1], "starts": {"HSE06": 3, "r²SCAN": 17}, "largest_force_ev_per_angstrom": 0.042, "relaxed_positions_of_atoms_that_moved_over_0.15_angstrom": {"Ga2": [9.83, 0.87, 4.64], "Ga3": [9.43, 4.16, 11.3], "Ga4": [4.26, -0.55, 3.12], "Ga7": [9.77, 8.58, 5.4], "Ga9": [9.84, 3.89, 6.15], "Ga10": [1.54, 1.69, 6.23], "Ga12": [0.04, 6.59, 0.65], "Ga15": [5.2, 0.97, 7.99], "In16": [2.35, 9.37, 7.76], "In18": [7.17, 10.18, 10.42], "In21": [7.01, 10.54, 5.2], "In22": [9.8, 1.19, 0.18], "In23": [7.25, 2.85, 9.0], "In24": [11.32, 9.17, 10.27], "In25": [0.6, 8.48, 2.82], "In26": [9.13, 5.63, 3.48], "In27": [4.03, 6.07, 7.18], "O30": [9.91, 7.36, 10.21], "O32": [10.72, 4.95, 7.43], "O33": [8.11, 0.64, 1.25], "O34": [9.51, 4.0, 2.15], "O36": [5.99, 3.41, 10.57], "O37": [9.12, -0.22, 6.13], "O40": [9.18, 10.29, 9.67], "O41": [10.69, 9.96, 1.17], "O42": [1.82, 2.62, 7.81], "O43": [3.55, 7.99, 6.65], "O44": [4.32, 4.94, 2.97], "O45": [4.11, 9.74, 4.8], "O50": [9.57, 8.34, 7.31], "O54": [1.93, 6.83, 3.08], "O55": [0.24, 4.92, -0.01], "O56": [-0.07, 4.78, 4.61], "O59": [10.81, 1.45, 3.2], "O60": [8.3, 6.37, 7.87], "O61": [0.64, 8.05, 5.06], "O62": [8.07, 5.44, 11.11], "O63": [6.77, 0.8, 8.91], "O64": [1.26, 7.74, 8.72], "O71": [8.18, 3.04, 7.21], "O73": [10.66, 2.21, 5.82], "O75": [0.76, 10.52, 8.72], "O76": [4.96, 2.87, 8.07], "O79": [1.44, -0.12, 6.3], "O81": [9.74, 9.68, 3.78], "O82": [2.95, 2.27, 5.16], "O83": [6.24, 10.3, 3.24], "O84": [8.67, 7.21, 4.85], "Zn92": [1.4, 6.1, 4.77], "Zn95": [9.9, 10.38, 7.82], "Zn97": [4.35, 2.86, 6.26], "Zn98": [8.92, 9.73, 2.05], "Zn99": [2.18, 9.43, 4.91], "Zn101": [6.99, 1.37, 2.66], "Zn102": [2.08, 1.26, 9.61], "Zn104": [6.18, 8.07, 2.22]}}, {"charge": "−3", "unpaired_electrons": 0, "lowest_of_the_charges_tried_at_fermi_levels": "above 1.96 eV", "formation_energy_in_r2scan_ev": 8.91, "correction_included_in_hse06_ev": 1.63, "In_atoms_that_moved_over_1.2_angstrom_and_may_have_moved_the_defect": 1, "unpaired_electrons_tried_in_either_method": [0], "starts": {"HSE06": 2, "r²SCAN": 10}, "largest_force_ev_per_angstrom": 0.023, "relaxed_positions_of_atoms_that_moved_over_0.15_angstrom": {"Ga2": [9.82, 0.87, 4.62], "Ga3": [9.42, 4.17, 11.33], "Ga4": [4.28, -0.54, 3.13], "Ga7": [9.8, 8.56, 5.4], "Ga8": [8.16, 7.33, -0.23], "Ga9": [9.83, 3.87, 6.15], "Ga10": [1.56, 1.69, 6.22], "Ga12": [0.01, 6.61, 0.64], "Ga15": [5.22, 1.0, 7.98], "In16": [2.35, 9.39, 7.78], "In18": [7.18, 10.2, 10.39], "In22": [9.8, 1.2, 0.18], "In23": [7.26, 2.94, 8.99], "In24": [11.3, 9.18, 10.23], "In25": [0.63, 8.48, 2.8], "In26": [9.13, 5.64, 3.51], "In27": [4.01, 6.08, 7.17], "O30": [9.9, 7.38, 10.21], "O32": [10.71, 4.92, 7.41], "O33": [8.12, 0.63, 1.24], "O34": [9.51, 4.0, 2.17], "O36": [5.98, 3.45, 10.55], "O37": [9.1, -0.14, 6.1], "O40": [9.2, 10.31, 9.66], "O41": [10.7, 9.96, 1.15], "O42": [1.83, 2.63, 7.79], "O43": [3.55, 8.01, 6.63], "O45": [4.13, 9.74, 4.8], "O47": [7.71, 8.54, 1.12], "O50": [9.67, 8.46, 7.29], "O54": [1.96, 6.83, 3.07], "O55": [0.23, 4.93, 0.01], "O56": [-0.07, 4.77, 4.6], "O59": [10.81, 1.44, 3.18], "O61": [0.67, 8.04, 5.02], "O62": [8.07, 5.45, 11.15], "O63": [6.77, 0.87, 8.93], "O64": [1.26, 7.79, 8.74], "O69": [5.69, 6.26, 5.9], "O71": [8.19, 2.99, 7.18], "O72": [5.24, 5.67, 8.73], "O73": [10.68, 2.21, 5.79], "O74": [2.56, 5.33, 8.68], "O75": [0.77, 10.59, 8.73], "O76": [4.96, 2.91, 8.05], "O77": [8.9, 2.8, 10.27], "O78": [7.1, 5.57, 3.03], "O79": [1.46, -0.12, 6.3], "O81": [9.74, 9.66, 3.78], "O82": [2.95, 2.27, 5.14], "O83": [6.25, 10.3, 3.24], "O84": [8.68, 7.17, 4.93], "Zn91": [10.14, 6.72, 8.17], "Zn92": [1.39, 6.1, 4.75], "Zn95": [9.92, 10.39, 7.79], "Zn97": [4.34, 2.89, 6.25], "Zn98": [8.93, 9.7, 2.03], "Zn99": [2.2, 9.39, 4.92], "Zn101": [6.99, 1.36, 2.64], "Zn102": [2.08, 1.27, 9.62], "Zn103": [4.81, 1.86, 0.63], "Zn104": [6.2, 8.06, 2.2]}}]}